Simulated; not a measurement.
{"formula": "FrKTe4", "space_group": "P4/mmm", "property": "electric field gradients and quadrupole couplings", "method": {"name": "r²SCAN+rVV10", "program": "dft", "known_error": "In our tests on 74 crystals, 83 quadrupole couplings of various elements lay typically 10% from the measured ones, and within 25% four times in five, though small ones can be far off."}, "notes": ["The gradients are for atoms at rest. Vzz is the tensor's principal value of largest size. A coupling is the size of eQVzz/h, for the isotope's tabulated quadrupole moment Q (Stone, IAEA, INDC(NDS)-0833, 2021).", "Spin–orbit coupling is left out, which can move the gradients at and beside Te. In our tests it moved some heavy elements' by next to nothing, and Bi's in Bi₂Se₃ by over half.", "We haven't compared a gradient at Fr with measurement, so the known error doesn't cover it.", "The remaining notes are on the crystal's structure and ground state.", "Nearly all the compounds of Fr from which the hull is built are copies of like elements' compounds, so a missing competing phase is likelier than usual."], "caution": "Some of these results are doubtful; see the notes after them.", "values": {"sites": {"Fr": {"Vzz_1e21_V_per_m2": -30.5, "asymmetry": 0.0}, "K": {"Vzz_1e21_V_per_m2": -1.37, "asymmetry": 0.0, "Vzz_axis": "along c", "isotope": "39K", "quadrupole_coupling_size_MHz": 2.0, "highest_NQR_line_MHz": 1.0}, "Te": {"Vzz_1e21_V_per_m2": -70.5, "asymmetry": 0.01}}}, "structure": {"cell": {"a": 4.489, "c": 12.013}, "sites": [["Fr", "1a", 0, 0, 0], ["K", "1d", 0.5, 0.5, 0.5], ["Te", "4i", 0, 0.5, 0.2683]], "relaxed_in": "r²SCAN+rVV10", "starting_structure": "a guess, made by putting other elements into another crystal's structure, with its cell estimated from like compounds, by learned potentials and a fit to DFT's volumes"}, "ground_state": {"method": "r²SCAN+rVV10", "program": "dft", "energy_above_hull_meV_per_atom": 65, "magnetic_order": "none"}, "notes_on_the_results": {"notes": ["At Fr and Te, a coarser mesh of k-points may change the gradient by up to a quarter, or by 0.04 × 10²¹ V/m² where it is small."]}, "run_times": {"this_property": ["r²SCAN+rVV10 single point with electric field gradients (6 atoms, 1,620 k-points): 14 s on 16 vCPUs (Intel Xeon).", "r²SCAN+rVV10 single point with electric field gradients (6 atoms, 768 k-points): 16 s on 4 vCPUs (AMD EPYC).", "Together these used 4.8 vCPU-minutes."]}}